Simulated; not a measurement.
{"formula": "Ti8V2Fe", "space_group": "C2/m", "property": "magnetocrystalline anisotropy and orbital moments", "method": {"name": "r²SCAN with spin–orbit coupling, in the projected form, by second variation, summed by tetrahedra, without the spins' canting", "program": "dft", "known_error": "On 20 ferromagnetic metals in our tests, given their measured structures and orders, it had the measured easy direction for 16 and the anisotropy constant within a factor of two for 10, but another order can reverse its sign. r²SCAN has no unique form for spins that can tilt. On 60 random magnets with small cells, in the DFT code but with smearing, older PAW data and coarser k-meshes, the spin–orbit part in its multicollinear form, which we trust less, differed from the projected form's by a median of 21%, and had the other sign for 6."}, "notes": ["The anisotropy is for 0 K, and includes the dipolar energy. We haven't tested the orbital moments against measurements.", "An element's sites are numbered as they come in the structure.", "The remaining notes are on the crystal's structure and ground state.", "r²SCAN puts the magnetic metals Cr, Fe and Co too low in energy beside many of their compounds, so one that has been made can seem unstable, most of all where that element is among its competing phases.", "r²SCAN can give a metal moments that are too large, or that the real one lacks, and can choose the wrong order."], "values": {"anisotropy_constant_MJ_per_m3": 0.022, "anisotropy_energy_meV_per_magnetic_atom": 0.0083, "easy_axis": "[−0.02 0 1]", "hard_axis": "[1 0 0.78]", "direction_is_clear_of_the_k_point_error": true, "orbital_moments_μB": {"spins along [−0.02 0 1]": {"Ti1": -0.009, "Ti2": -0.007, "Ti3": -0.007, "Ti4": -0.012, "V": -0.023, "Fe": 0.028}, "spins along b": {"Ti1": -0.01, "Ti2": -0.008, "Ti3": -0.009, "Ti4": -0.01, "V": -0.021, "Fe": 0.026}}}, "structure": {"cell": {"a": 14.409, "b": 4.404, "c": 5.921, "beta": 106.73}, "sites": [["Ti", "4i", 0.1047, 0, 0.4163], ["Ti", "4i", 0.1517, 0, 0.9102], ["Ti", "4i", 0.3244, 0, 0.7954], ["Ti", "4i", 0.4796, 0, 0.241], ["V", "4i", 0.2978, 0, 0.3363], ["Fe", "2a", 0, 0, 0]], "relaxed_in": "r²SCAN", "starting_structure": "a calculated one from the Alexandria database"}, "ground_state": {"method": "r²SCAN", "program": "dft", "energy_above_hull_meV_per_atom": 80, "magnetic_order": "ferrimagnetic"}, "notes_on_the_results": {"notes": ["Spin–orbit coupling is added to the collinear state by second variation. In r²SCAN the spin moments within atomic spheres are Ti1 0.62, Ti2 0.49, Ti3 0.51, Ti4 0.74, V −1.88, Fe −1.37 μB. The magnetic atoms are taken to be those of V and Fe.", "The easiest direction is [−0.02 0 1]. Spins along b cost 0.0083 meV per magnetic atom more, and along [1 0 0.78], the hardest, 0.0114. The barrier between the first two is K = 0.0222 MJ/m³, to within about 0.0064 from the k-points and how they are summed.", "In meV per magnetic atom, the energy along b less that along [−0.02 0 1] is made of +0.0164 from spin–orbit coupling in second variation with smearing, −0.0048 from removing the smearing and −0.0033 from the dipolar fields between the atoms (without a sample's shape). Half the change in each element's spin–orbit energy is Ti +0.0118, V −0.0029, Fe +0.0077. That splits what two elements cause together equally between them, and would add up to the first part if second order were exact.", "Orbital moments are means over a site's atoms, projected on orthogonalised (Löwdin) atomic orbitals, in second variation, and positive where parallel to the atom's spin.", "The dipolar part is summed over the spin density of the run without spin–orbit coupling. It leaves out each atom's field on itself, taking an atom to be all the points that lie nearest to it. With touching spheres as the atoms, it would be −0.0042 meV per magnetic atom, in place of −0.0033.", "In its projected form, r²SCAN sees the spin density only along the direction that is being tested, so a tilt of the spins away from that direction has no exchange field. Symmetry lets the spins cant when they lie along some of these directions. The projected form leaves out the energy of that canting, which can exceed the whole anisotropy, and reverse its sign.", "The finest k-mesh has 1,944 points. The directions' energies are summed on it by tetrahedra, which have no smearing but converge more slowly with the k-mesh. The density, the spin and orbital moments and the elements' shares have a Gaussian smearing of 0.1 eV. The PAW data and the cutoff, of 561 eV, are the defaults of the DFT code."]}, "run_times": {"this_property": ["r²SCAN single point (11 atoms, 243 k-points, spin-polarised): 31 s on 8 vCPUs (Intel Xeon).", "NumPy and SciPy, dipolar sum over the spin density: 4 s on 8 vCPUs (Intel Xeon).", "r²SCAN single point with force-theorem magnetic anisotropy, continued from the converged state (11 atoms, 243 k-points, 1,944-point k-mesh for the non-self-consistent bands, spin-polarised): 4.8 min on 8 vCPUs (Intel Xeon).", "Together these used 43 vCPU-minutes."]}}